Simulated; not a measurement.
{"formula": "Ga2Se3", "space_group": "Cc", "property": "point defect", "of": {"defect": "Br on Se's site", "site": ["Se", "4a", 0.1342, 0.4146, 0.3631]}, "method": {"name": "r²SCAN supercell at one k-point, searched from several starting structures in PBEsol, corrected for its size, and set against HSE06's band edges", "program": "VASP 6.6.1, with our DFT code for the band edges and the permittivity, and pydefect 0.10.1 for the correction", "known_error": "Twenty donors' levels were 0.15 eV from measured ones on average, but the seven deeper than 0.1 eV were 0.4 off and the worst 1.4; formation energies were 0.5 eV off for Schottky and Frenkel pairs, nearly all in halides, and a like calculation of neutral oxygen vacancies was 0.8 eV off."}, "notes": ["Charges from +1 to −1 were calculated, in a supercell of 50 atoms whose images lie 10.9 Å apart. There, at one mean-value k-point, away from Γ, VASP relaxed twelve defect structures with PBEsol, and then, with r²SCAN, the best at each charge that the defect held. A relaxation stops, often at its first step in the second functional, once it is predicted to gain under 4 meV more in the first or 8 meV in the second, and that gain is counted. One that runs out of steps may have up to 50 meV left. The size correction (after Kumagai and Oba) uses a static permittivity of 9.5 to 12.0 by axis. Of three sites it is on the one that is lowest at a charge of +1, by 0.51 and 0.55 eV in PBEsol. Its other charges were started only there, and on another site its levels may differ.", "Only the nearest neighbours are listed, so longer bonds may be left out.", "The remaining notes are on the crystal's structure and ground state.", "The gap in r²SCAN is typically 20 to 30% too narrow, by our tests."], "caution": "Some of these results are doubtful; see the notes after them.", "structure": {"cell": {"a": 6.727, "b": 11.829, "c": 6.696, "beta": 108.6}, "sites": [["Ga", "4a", 0, 0.085, 0], ["Ga", "4a", 0.032, 0.2514, 0.5036], ["Se", "4a", 0.1342, 0.4146, 0.3631], ["Se", "4a", 0.145, 0.2565, 0.8898], ["Se", "4a", 0.1617, 0.0782, 0.3849]], "relaxed_in": "r²SCAN", "starting_structure": "a measured one from the Crystallography Open Database"}, "values": {"host_band_gap_eV": 2.11, "stable_charges": null, "transition_levels": [{"charges": "+1/0", "above_valence_band_eV": null, "below_conduction_band_eV": null}, {"charges": "0/-1", "above_valence_band_eV": null, "below_conduction_band_eV": null}], "formation_energy_with_fermi_level_at_valence_band_top_eV": {"+1": -0.51, "0": null, "-1": 3.13}, "formation_energy_with_fermi_level_in_mid_gap_eV": null, "growth_for_these_energies": {"favours_the_defect": "most", "chemical_potentials_from_elements_at_0_K_eV": {"Br": -1.14, "Se": -0.72}, "in_equilibrium_with": ["solid GaSeBr from Alexandria", "solid Ga₃Se₃Br (structure by analogy)"]}, "unpaired_electrons": {"+1": 0, "0": 1, "-1": 0}}, "ground_state": {"method": "r²SCAN", "program": "our DFT code", "energy_above_hull_meV_per_atom": 0, "magnetic_order": "none"}, "notes_on_the_results": {"notes": ["Aligned by the mean electrostatic potential, HSE06's valence-band top lies 0.29 eV below r²SCAN's, and its conduction-band bottom 0.22 eV above r²SCAN's, whose gap is 1.60 eV with the supercell's settings. Unless it is said below, a deep level stays put while those edges move, so its depth changes by that edge's shift.", "The charges' crossing (+1/−1) lies 1.82 eV above the valence-band top.", "At a charge of +1, it has 2 Ga at 2.49 Å, where Se had 2 Ga at 2.34 Å. At a charge of −1, it has 1 Ga at 2.31 Å, where Se had 2 Ga at 2.34 Å (of which 1 Ga is now 4.25 Å away), and one Ga atom has moved 1.9 Å away from the defect's site. At a charge of 0 the defect has the localised electron. 36% of its orbital is on one Ga, with 36% in all on three Se and 12% on one Br nearby. The Ga's 3 bonds to Se, of 2.41 Å, lengthen by 0.15 Å, and its bond to Br, of 2.48 Å, lengthens by 0.27 Å.", "The following capture's numbers are only for information, and aren't settled, since the energy of one of its two charges isn't. At a charge of 0 the defect can capture a hole from the valence-band top, which frees 1.73 eV. The atoms then move, by 5.6 amu^½ Å in mass-weighted distance, and give 0.75 eV to phonons, so the emission peaks at 0.98 eV. Of that relaxation, 0.08 eV is the correction for the cell's size, mostly for the ions' polarisation beyond it. The motion and its forces are only those within the cell. By the forces that set off that motion, the phonons' mean energy is 18 meV, and so the Huang–Rhys factor is 41. That makes the band 0.28 eV wide at half its height in the cold, and 0.47 eV at 300 K. The two states' parabolas cross 0.32 eV up, which is the classical barrier to capture without light. Any error in HSE06's gap passes into these energies.", "At a charge of 0 the electron is loosely trapped. In our tests such ones came out up to 1.1 eV deeper than in HSE06, so that charge's energy and levels aren't settled. That charge may be the lowest in mid-gap, so the energy there isn't settled.", "These numbers aren't settled, and are only for information. The charges that came out stable are +1, 0 and −1. With the Fermi level at the valence-band top, the formation energy came out at 1.22 eV at a charge of 0. A localised carrier's energy is from an orbital of the distorted cell without it, and moves with its band edge from r²SCAN to HSE06. Counted from the valence-band top, the runs put the level (+1/0) at 1.73 eV and the level (0/−1) at 1.91 eV. In mid-gap the formation energy came out at 0.55 eV.", "Br₂ is taken as no richer than at 1000 K and 1 bar, and all else is at 0 K. With the Fermi level less than 0.51 eV above the valence-band top its energy is below zero, so it would form until it had pushed the Fermi level back.", "The remaining notes are on the crystal's structure and ground state.", "Only estimates put some other structures of this formula higher, so one may still be lower. They rest partly on a stored DFT result in VASP's r²SCAN, shifted by a fit to the scale of our DFT code's r²SCAN, and partly on a structure that a learned potential relaxed, and DFT didn't."]}, "run_times": {"this_property": ["Our DFT code, r²SCAN single point (10 atoms, 36 k-points): 5 s on 4 vCPUs (AMD EPYC 9R05).", "Our DFT code, HSE06 single point with band energies (10 atoms, 36 k-points, bands at 1 k-point): 69 s on 16 vCPUs (AMD EPYC).", "Our DFT code, r²SCAN single point with band energies (10 atoms, 80 k-points, bands at 4 k-points): 47 s on 4 vCPUs (Intel Xeon).", "Our DFT code, r²SCAN DFPT Γ-point phonons, permittivity and Born charges with their ground state (10 atoms, 4×4×4 k-mesh, 6×6×6 k-mesh for the density and further k-points of its own for the field's response): 2.1 min on 16 vCPUs (AMD EPYC).", "pydefect, finite-size charge corrections, 14 runs: 2 to 3 s each on 4 vCPUs (AMD EPYC), summing to 34 s.", "Its runs, timed or not, include those on the perfect crystal, and any on an element, but not those behind its hull of competing phases."]}}